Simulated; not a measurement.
{"formula": "ScAuGe", "space_group": "P6_3mc", "property": "phonon-limited electrical resistivity", "method": {"name": "An attempt at harmonic phonons and their coupling to the electrons by linear response in PBEsol, with spin–orbit coupling, and then at the Boltzmann equation, whose result our own script scales to the converged plasma energy", "program": "dft"}, "notes": ["The second relaxation has no spin–orbit coupling.", "It's in PBEsol since we don't run r²SCAN's linear response with spin–orbit coupling."], "caution": "Some of these results are doubtful; see the notes after them.", "values": {"resistivity_300K_microohm_cm": null}, "structure": {"cell": {"a": 4.324, "c": 6.914}, "sites": [["Sc", "2a", 0, 0, 0], ["Au", "2b", "1/3", "2/3", 0.1949], ["Ge", "2b", "1/3", "2/3", 0.7979]], "relaxed_in": "r²SCAN", "starting_structure": "a measured one from the Crystallography Open Database"}, "ground_state": {"method": "r²SCAN", "program": "dft", "energy_above_hull_meV_per_atom": 0, "magnetic_order": "none"}, "notes_on_the_results": {"notes": ["No value is given. It is a semimetal or a poor metal, with a plasma energy of 1.4 eV in PBEsol, whose few carriers depend too much on the functional and the mesh.", "The run for the linear response has 2.5 times as many states at the Fermi level as the ground state's, so its coupling could be that of another state. Relaxed again, its volume is 2.5% smaller. The run's numbers follow all the same. They may be far off.", "The DFT code relaxed the crystal again in PBEsol, where its volume is 2.5% smaller. Linear response gave its harmonic phonons and their coupling to the electrons, with spin–orbit coupling, on a mesh that stands for a supercell 13 Å wide. The electrons' smearing of 0.4 eV, with which the phonons were calculated, can hide a weak charge-density wave. For the sums over the Fermi surface, the phonons and their coupling were interpolated onto a much denser mesh.", "By the Boltzmann equation, phonons give a perfect crystal 54.0 μΩ cm at 300 K, as the inverse of its mean conductivity. It is 42.0 in the plane of a and b, and 126 along c.", "Carriers, in PBEsol: a plasma energy of 1.45 eV, 0.35 states per eV per atom at the Fermi level, and a root mean square speed of 0.20 × 10⁶ m/s. The plasma energy is a root mean square over directions. It is 1.59 in the plane of a and b, and 1.09 along c. The density of states is averaged over much less than 0.1 eV, and a mean over that range differs from it.", "Scattering: λ = 0.30, and λ_tr = 0.38 with each collision counted by how much it turns the current. Half of λ_tr comes from phonons under 10.7 meV. The lifetime, by Drude's formula, is 43.3 fs.", "In μΩ cm, the resistivity is 1207 λ_tr over the square of the plasma energy in eV, times 0.97 for how fully 300 K excites the phonons, and times 0.25 for the rest: the current favours the states that scatter least, and the bands change within kT of the Fermi level. With only the temperature and the phonons' excitation changed, as in Ziman's formula, it rises by 0.353% per K at 300 K, and falls to 9.97 μΩ cm at 77 K, where that formula errs high. Half of the resistivity at 77 K comes from phonons under 8.6 meV.", "The mean free path, weighted by the current, is 49.8 nm. A square wire 8 nm wide along the best of three directions at right angles would have 190 μΩ cm, if its walls scatter every electron diffusely. Wires in other directions may differ: in our two tests on cubic metals, they gave up to 7% more in NiAl, and about twice as much in ReO₃.", "By Drude's formula, the resistivity is scaled from the plasma energy on the Fermi surface's mesh to the converged one. The mean free path isn't scaled, and its change with the mesh isn't given. With an eighth of the points on the mesh for the Fermi surface, the resistivity comes out 4% lower, and changes by up to 5% along single directions, and the wire's differs by under 1%. The density of states on the mesh for the Fermi surface is 22% above the converged one, so λ is probably about as much too high. The figure that is given for the states at the Fermi level is the converged one, and not the mesh's. The phonons' own mesh wasn't refined. At q = (0.5, 0, 0) and q = (0.5, 0, 0.5) in the reciprocal axes of the cell that is given, where a distortion would double the primitive cell, the phonons are merely interpolated, so an instability there could be missed."], "on_the_method": {"known_error": "In our tests on 16 heavy metals it gave 0.6 to 1.3 times the measured resistivities, and typically 0.85 times. Those runs had passed the checks that this one failed."}}, "run_times": {"this_property": ["PBEsol single point, 2 runs (6 atoms): 6 s (108 k-points) and 16 s (1,152 k-points) on 4 vCPUs (AMD EPYC).", "PBEsol relaxation (6 atoms, 486 k-points, 5 steps): 19 s on 4 vCPUs (AMD EPYC).", "PBEsol+SOC DFPT electron–phonon coupling with its ground state, Boltzmann resistivity and Eliashberg equations (6 atoms, 486 k-points, 18-point q-mesh, 9,216-point fine k- and q-mesh): 53 min on 60 vCPUs (Intel Xeon).", "Together these used 53 vCPU-hours."]}}